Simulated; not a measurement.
{"formula": "NiThI", "space_group": "C2/m", "property": "Bader charges", "method": {"name": "r²SCAN+rVV10, with Bader's analysis of the density", "program": "our DFT code", "known_error": "In our tests on over 100 crystals, our DFT code's and VASP's mean charges of an element differed by 0.01 e in the median, and by about 0.3 e at most, in perchlorates, where our DFT code's match a calculation with all the electrons."}, "notes": ["A Bader charge is not an oxidation state: in a salt it's usually smaller, and in an alloy it also counts how the atoms share the space.", "Our own script averages the atoms' charges, and gives any maximum of the density on a bond between two like atoms of a non-metal or metalloid to those atoms.", "Electrons between the atoms, as in an electride, count as an atom's unless the density has a maximum there.", "The values leave out spin–orbit coupling."], "structure": {"cell": {"a": 7.087, "b": 4.172, "c": 11.719, "beta": 98.51}, "sites": [["Ni", "4i", 0.1662, 0, 0.4973], ["Th", "4i", 0.4201, 0, 0.3492], ["I", "4i", 0.293, 0, 0.8515]], "relaxed_in": "r²SCAN+rVV10", "starting_structure": "a calculated one from the Alexandria database"}, "values": {"mean_charges_e": {"Ni": -1.03, "Th": 1.69, "I": -0.66}, "mean_basin_volumes_Å3": {"Ni": 17.1, "Th": 24.1, "I": 44.4}}, "ground_state": {"method": "r²SCAN+rVV10", "program": "our DFT code", "energy_above_hull_meV_per_atom": 7, "magnetic_order": "none"}, "notes_on_the_results": {"notes": ["The remaining notes are on the crystal's structure and ground state.", "The crystal lies 7 meV per atom above another structure of this formula, one from our own calculations in space group C2/m too but with its atoms arranged differently."]}, "run_times": {"this_property": ["Our DFT code, r²SCAN+rVV10 single point with Bader charges (6 atoms, 576 k-points): 15 s on 16 vCPUs (Intel Xeon)."]}}